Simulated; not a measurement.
{"formula": "BaMgCuGa", "space_group": "R3m", "property": "orbital make-up of the electronic states", "method": {"name": "r²SCAN, with Löwdin's projections of the states", "program": "our DFT code", "known_error": "In our tests on 61 crystals, our DFT code and VASP agreed within 0.05 eV on a centre and 1 point on a share nine times in ten, but another choice of orbitals often changes a share by 10 to 60% of itself, and typically moves a centre by 0.1 eV, or by 0.3 for an early metal's d and 0.7 for a metal's p."}, "notes": ["Our DFT code projects the states on free atoms' orbitals, made orthogonal by Löwdin's method, and our own script averages over energy, so counts and shares are approximate.", "A shell's centre is the mean energy of the middle 80% of its filled states, over all its element's atoms, and its marks are the means around their 10% and 90% points. Its count includes its share of the bonds, so a formally empty shell has one too.", "Energies are from the Fermi level, and states are counted down to −12 eV, or −17 for Ba 5p, Ga 4s and Ga 4p. A shell may have gaps between its marks, so its centre is a mean and needn't be a level. Weight in a distant band can pull a mark far out, and the centre too.", "Densities of states are of both spins, and are converged to about 5%, except beside narrow peaks and in dips. Those at the Fermi level are averaged over about 0.1 eV, so beside a steep edge they take in its tail.", "The rest of the states lies in shells that aren't named, such as most elements' outer s, or in no orbital, as between the atoms. Most metals' empty p shells aren't projected on, so their neighbours' counts and shares take in part of that weight.", "The empty d shell of Ba is projected on for the shares, and not for the counts.", "The d shell of Ba is wide enough to take in part of the neighbours' states, so its weight at the Fermi level can be too high.", "These states are calculated without spin–orbit coupling, which would split Ba 5p."], "caution": "The crystal's structure or ground state is in some doubt; see the notes after the results.", "values": {"filled_shells": {"Ba 5p": {"electrons_per_atom": 6.0, "centre_eV": -14.25, "lower_mark_eV": -14.4, "upper_mark_eV": -14.2}, "Cu 3d": {"electrons_per_atom": 9.8, "centre_eV": -3.12, "lower_mark_eV": -3.5, "upper_mark_eV": -2.7}, "Ga 4s": {"electrons_per_atom": 1.6, "centre_eV": -6.21, "lower_mark_eV": -7.7, "upper_mark_eV": -2.2}, "Ga 4p": {"electrons_per_atom": 3.4, "centre_eV": -1.98, "lower_mark_eV": -4.6, "upper_mark_eV": -0.4}}, "states_at_the_fermi_level_per_eV_per_atom": 0.46, "mean_states_per_eV_per_atom_in_ranges_from_the_fermi_level": {"−1.5 to 0 eV": 0.48, "−0.3 to 0 eV": 0.35, "0 to 0.3 eV": 0.67, "0 to 1.5 eV": 0.62}, "shares_at_the_fermi_level_percent": {"Ba 5d": 50, "Ga 4p": 25, "Cu 3d": 4, "Ga 4s": 1, "the rest": 20}, "states_at_the_fermi_level_per_eV_per_atom_of_its_element": {"Ba 5d": 0.93, "Cu 3d": 0.07, "Ga 4s": 0.018, "Ga 4p": 0.46}}, "structure": {"cell": {"a": 4.556, "c": 17.717}, "sites": [["Ba", "3a", 0, 0, 0], ["Mg", "3a", 0, 0, 0.4935], ["Cu", "3a", 0, 0, 0.8213], ["Ga", "3a", 0, 0, 0.1959]], "relaxed_in": "r²SCAN", "starting_structure": "a calculated one from the Alexandria database"}, "ground_state": {"method": "r²SCAN", "program": "our DFT code", "energy_above_hull_meV_per_atom": 98, "magnetic_order": "ferromagnetic", "kind_of_order_is_decided_in_this_method": false}, "notes_on_the_results": {"notes": ["Within 1.5 eV of the Fermi level the density of states, per eV and atom and averaged over about 0.1 eV, is highest (0.89) at +0.80 eV. It stays above half of that from −0.03 to +1.18 eV. Within 1.5 eV of the Fermi level it is lowest (0.29) at the upper end of that range.", "The remaining notes are on the crystal's structure and ground state.", "The magnetic order is undecided, since no order with opposed spins was tried. DFT often gives a metal weak moments that the real one lacks, so this one's may not be real."]}, "run_times": {"this_property": ["Our DFT code, r²SCAN single point with density of states, 4 runs (4 atoms, 17×17×17 k-mesh for the density of states, spin-polarised): from 56 s (9×9×9 k-mesh) to 89 s (14×14×14 k-mesh) on 16 vCPUs (AMD EPYC), summing to 4.4 min.", "Of these, the runs added for the analysis of the shells (methods run: r²SCAN) used 32 vCPU-minutes.", "Of these, the runs added for the analysis of the Fermi level (methods run: r²SCAN) used 39 vCPU-minutes.", "A calculation may also rest on runs that weren't added for it."]}}